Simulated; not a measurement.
{"material": "amorphous SiO₂/largely crystalline HfO₂ with an oxide layer of 75% La and 25% Lu", "family": "dipole layers between amorphous silica and largely crystalline hafnia", "design": {"dopant": "Lu", "codopant": "La", "share": 75}, "added_cations_1e14_per_cm2": {"La": 5.44, "Lu": 1.81}, "method": "Learned potentials made this structure. NEP89 quenched the two films, and PET-MAD relaxed them, and then, with every mass set to 25 u, melted the middle of the stack at 5000 K, held it at 3200 K for 4.5 ps, cooled it to 1400 K in 9 ps and then to 100 K, and relaxed it. r²SCAN at 500 eV (PAW, Γ point, dipole correction) then relaxed it for up to 12 steps, towards 0.12 eV/Å. Atoms tagged 0 stayed where the potentials put them, and those tagged 2 moved as one body. The undoped stacks' and crystalline oxides' values were calculated beforehand in the DFT code, with the same PAW files. A threshold shift is the vacuum step of a blank, which is the same stack with a layer of HfO₂, less this stack's.", "check_against_measurements": "This method missed its check: for six elements, differences between mean shifts were 0.32 V off, where 0.25 was allowed and predicting no change gives 0.44. That supports a large change's direction, and not its size. The other quantities are unchecked. No measured shift was compared for Lu.", "limits": "There is no silicon channel, gate metal or fixed charge, and the layer was put at the interface by hand. The potentials have no explicit long-range electrostatics. PET-MAD's energies favour large dipoles more than r²SCAN's do, so it probably exaggerates differences between layers. The slab's free faces can set its gap. The melt's height is fixed by an assumed volume for each oxide, which the added thickness mostly repeats.", "note": "This is one small glass. Its step scatters from glass to glass by 0.6 to 1.2 V, depending on the layer, so only the mean of many is a prediction. A state's shares are as the DFT code divides it among the atoms, and another division would give other shares.", "zero_of_the_shifts": "The blank only adds HfO₂ to HfO₂, which should shift nothing, yet its vacuum step lies 0.26 ± 0.05 V from that of the stack with no layer, for an unknown cause. So the zero of these shifts is unsure by about that much, and those from the blank were mostly more negative than the measured ones.", "threshold_shift_of_all_cells_V": {"mean": -0.518, "standard_error": 0.065, "cells": 128, "mean_from_the_stack_with_no_layer": -0.254}, "r2SCAN": {"vacuum_step_hafnia_less_silica_eV": -0.744, "slab_gap_eV": 3.943, "highest_filled_state_shares": {"O": 0.93, "Si": 0.02, "Hf": 0.01, "Lu": 0.0, "La": 0.04}, "lowest_empty_state_shares": {"O": 0.4, "Si": 0.0, "Hf": 0.6, "Lu": 0.0, "La": 0.0}, "threshold_shift_V": -0.522, "largest_force_left_eV_per_angstrom": 0.054, "dopants": {"La": {"effective_coordination_number": 5.51, "oxygen_bond_angstrom": 2.439, "share_of_its_oxygens_on_Si": 0.61, "share_of_its_oxygens_on_Hf": 0.46}, "Lu": {"effective_coordination_number": 5.17, "oxygen_bond_angstrom": 2.201, "share_of_its_oxygens_on_Si": 0.45, "share_of_its_oxygens_on_Hf": 0.55}}, "Si_O_Si_bridges": 39, "oxygens_on_one_Si": 18, "O_O_bonds": 0}, "structure_from_the_learned_potentials": {"cell_angstrom": [10.5, 10.5, 29.0], "elements": "O O Si O O O O O O Si Si O Si Si Si O O O Si O O O Si O O O Si Si O O Si O O O Si O Si O O Si O O O O O Si O Si O Si Si O O Si Si Si O O O O O Si O O O O Si Si O O O O Hf O O Hf Hf O O Hf O O O Hf O O O O O O O O O Hf O O O Hf Hf O O Hf O Hf O O Hf O Hf O Hf O O O Hf O Hf Hf O O O O O Hf Hf O Hf Hf Hf Hf O O O O O O Hf O O O O Hf O O Lu O O La O O La O La O O La O O O O La O La Lu", "tags": "01111011100000101111101111100001011011100010001001100011011011101101010121122121111122211211222211222111122221212111122222112112111111221122222211111111111111111111", "positions_angstrom": [[4.499, 5.243, 7.848], [1.769, 2.651, 9.737], [3.86, 2.895, 11.862], [6.319, 2.162, 15.114], [1.525, 6.308, 11.972], [5.368, 9.921, 7.678], [4.776, 3.278, 13.159], [7.405, 3.504, 12.249], [0.372, 6.228, 9.56], [0.792, 3.009, 8.499], [7.914, 2.068, 6.224], [8.447, 5.785, 8.358], [2.76, 0.124, 5.484], [0.438, 2.083, 5.714], [9.26, 6.267, 9.744], [2.792, 8.955, 5.07], [0.472, 3.438, 14.425], [1.68, 8.33, 10.229], [1.711, 6.698, 10.438], [8.788, 7.743, 10.289], [2.399, 9.339, 12.567], [0.823, 3.657, 5.329], [4.681, 0.201, 10.489], [4.541, 4.113, 15.76], [10.386, 9.01, 12.052], [0.957, 0.368, 10.668], [1.054, 2.515, 13.279], [3.788, 9.513, 7.871], [1.086, 4.467, 7.78], [6.609, 2.054, 5.219], [2.963, 7.455, 5.901], [5.955, 5.41, 10.084], [4.731, 3.863, 5.594], [4.086, 1.307, 11.486], [4.445, 5.174, 9.573], [4.02, 1.155, 5.065], [0.603, 5.876, 16.916], [0.527, 9.194, 14.934], [5.392, 9.47, 11.168], [8.201, 5.135, 6.9], [9.337, 1.757, 5.471], [6.716, 5.608, 6.332], [10.456, 2.445, 12.006], [8.079, 3.522, 6.928], [2.84, 0.066, 7.103], [6.01, 0.874, 8.094], [4.184, 3.741, 10.49], [5.057, 2.26, 5.752], [9.622, 5.495, 6.13], [0.542, 1.913, 10.601], [4.852, 2.808, 14.761], [3.342, 8.028, 7.378], [1.396, 0.926, 5.024], [5.08, 5.308, 6.319], [0.358, 0.28, 15.129], [8.956, 8.29, 11.842], [7.493, 1.018, 7.415], [1.134, 0.97, 13.795], [2.357, 2.985, 12.44], [1.676, 6.366, 5.918], [3.118, 6.082, 9.843], [6.145, 8.915, 12.488], [9.948, 2.558, 9.446], [4.261, 6.503, 5.521], [3.638, 10.048, 9.425], [9.317, 0.81, 15.183], [0.707, 5.04, 6.268], [1.333, 9.427, 11.386], [0.707, 1.94, 7.296], [7.547, 5.292, 14.448], [5.08, 1.998, 7.364], [5.922, 1.066, 9.686], [8.978, 4.717, 22.437], [5.454, 0.014, 20.144], [7.053, 2.649, 18.709], [3.727, 2.13, 23.543], [7.227, 2.131, 23.545], [9.973, 6.207, 15.841], [5.476, 6.08, 23.918], [3.53, 1.132, 19.795], [10.262, 2.151, 17.978], [3.754, 5.047, 18.136], [1.437, 0.666, 16.292], [0.339, 6.132, 19.849], [0.223, 8.854, 22.161], [8.979, 3.275, 23.967], [3.726, 8.853, 22.158], [1.99, 4.951, 20.317], [7.454, 5.294, 18.246], [3.731, 6.131, 21.959], [3.653, 1.788, 15.137], [8.977, 7.059, 12.876], [7.221, 8.852, 22.16], [8.971, 9.966, 22.444], [7.225, 6.133, 21.959], [8.972, 0.831, 23.917], [1.839, 2.114, 19.496], [8.72, 8.907, 18.455], [5.474, 9.969, 22.448], [7.231, 3.603, 22.151], [1.976, 3.272, 23.961], [0.142, 1.033, 19.669], [4.298, 2.342, 18.459], [3.887, 6.168, 16.359], [8.199, 8.099, 16.709], [0.227, 6.134, 21.958], [5.479, 4.719, 22.436], [5.475, 0.834, 23.924], [0.223, 7.376, 23.548], [8.844, 10.15, 20.261], [3.725, 7.377, 23.547], [9.052, 4.92, 20.297], [8.971, 8.521, 23.972], [3.861, 7.647, 18.345], [8.924, 3.551, 18.507], [9.036, 2.188, 20.167], [7.847, 6.01, 16.234], [0.225, 2.13, 23.541], [1.974, 6.077, 23.914], [3.729, 3.601, 22.149], [1.975, 0.831, 23.914], [0.223, 0.882, 21.958], [5.246, 9.546, 16.42], [7.339, 1.038, 19.845], [7.221, 7.377, 23.548], [7.272, 10.373, 18.118], [1.937, 8.853, 18.728], [1.974, 9.964, 22.442], [7.357, 6.298, 19.909], [5.303, 9.24, 18.304], [6.707, 8.019, 19.189], [5.838, 6.298, 16.49], [1.954, 7.485, 20.173], [1.89, 10.178, 20.331], [3.732, 0.882, 21.96], [1.974, 8.52, 23.97], [3.592, 6.105, 19.807], [8.419, 3.955, 16.539], [7.222, 0.883, 21.961], [0.227, 3.602, 22.147], [5.472, 8.524, 23.976], [1.978, 4.716, 22.436], [8.975, 6.079, 23.916], [5.477, 3.277, 23.962], [7.261, 5.757, 12.431], [7.755, 9.313, 12.255], [9.198, 7.375, 19.658], [8.52, 3.117, 14.386], [0.109, 9.764, 18.425], [5.49, 5.304, 20.238], [7.186, 10.214, 15.448], [5.644, 9.794, 13.748], [2.092, 2.734, 16.995], [1.907, 5.248, 16.221], [3.447, 10.194, 18.364], [0.85, 7.183, 13.925], [0.083, 4.895, 18.149], [0.951, 7.157, 17.894], [3.069, 7.58, 15.264], [5.957, 7.355, 12.644], [7.406, 3.441, 10.171], [8.743, 5.188, 10.807], [3.331, 9.925, 14.662], [5.592, 3.916, 17.784]]}, "structure_after_r2SCAN": {"cell_angstrom": [10.5, 10.5, 29.0], "elements": "O O Si O O O O O O Si Si O Si Si Si O O O Si O O O Si O O O Si Si O O Si O O O Si O Si O O Si O O O O O Si O Si O Si Si O O Si Si Si O O O O O Si O O O O Si Si O O O O Hf O O Hf Hf O O Hf O O O Hf O O O O O O O O O Hf O O O Hf Hf O O Hf O Hf O O Hf O Hf O Hf O O O Hf O Hf Hf O O O O O Hf Hf O Hf Hf Hf Hf O O O O O O Hf O O O O Hf O O Lu O O La O O La O La O O La O O O O La O La Lu", "tags": "01111011100000101111101111100001011011100010001001100011011011101101010121122121111122211211222211222111122221212111122222112112111111221122222211111111111111111111", "positions_angstrom": [[4.499, 5.243, 7.848], [1.734, 2.634, 9.748], [3.774, 2.949, 11.795], [6.152, 2.244, 15.036], [1.502, 6.344, 11.881], [5.368, 9.921, 7.678], [4.683, 3.397, 13.07], [7.34, 3.466, 12.15], [0.354, 6.236, 9.497], [0.792, 3.009, 8.499], [7.914, 2.068, 6.224], [8.447, 5.785, 8.358], [2.76, 0.124, 5.484], [0.438, 2.083, 5.714], [9.255, 6.269, 9.729], [2.792, 8.955, 5.07], [0.415, 3.37, 14.434], [1.607, 8.361, 10.103], [1.69, 6.738, 10.355], [8.752, 7.748, 10.239], [2.417, 9.433, 12.373], [0.823, 3.657, 5.329], [4.637, 0.248, 10.462], [4.325, 4.177, 15.651], [10.371, 8.969, 12.002], [0.807, 0.367, 10.578], [0.981, 2.497, 13.235], [3.788, 9.513, 7.871], [1.086, 4.467, 7.78], [6.609, 2.054, 5.219], [2.963, 7.455, 5.901], [5.914, 5.416, 10.128], [4.731, 3.863, 5.594], [4.046, 1.364, 11.447], [4.415, 5.206, 9.56], [4.02, 1.155, 5.065], [0.36, 5.982, 16.781], [0.506, 9.195, 14.854], [5.384, 9.5, 11.062], [8.201, 5.135, 6.9], [9.337, 1.757, 5.471], [6.716, 5.608, 6.332], [10.373, 2.466, 11.971], [8.079, 3.522, 6.928], [2.84, 0.066, 7.103], [6.01, 0.874, 8.094], [4.058, 3.791, 10.425], [5.057, 2.26, 5.752], [9.622, 5.495, 6.13], [0.466, 1.923, 10.574], [4.696, 2.89, 14.657], [3.342, 8.028, 7.378], [1.396, 0.926, 5.024], [5.08, 5.308, 6.319], [0.247, 0.269, 15.023], [8.913, 8.3, 11.792], [7.493, 1.018, 7.415], [1.04, 0.936, 13.685], [2.269, 2.992, 12.391], [1.676, 6.366, 5.918], [3.118, 6.166, 9.78], [6.123, 8.976, 12.395], [9.914, 2.584, 9.405], [4.261, 6.503, 5.521], [3.596, 10.095, 9.402], [9.201, 0.779, 15.026], [0.707, 5.04, 6.268], [1.274, 9.444, 11.274], [0.707, 1.94, 7.296], [7.34, 5.296, 14.308], [5.08, 1.998, 7.364], [5.898, 1.107, 9.674], [8.712, 4.875, 22.274], [5.203, 0.129, 20.006], [6.808, 2.764, 18.578], [3.461, 2.288, 23.38], [6.961, 2.289, 23.382], [9.731, 6.294, 15.7], [5.21, 6.238, 23.755], [3.27, 1.244, 19.63], [9.996, 2.248, 17.809], [3.482, 5.147, 17.989], [1.263, 0.73, 16.209], [0.089, 6.264, 19.69], [-0.043, 9.012, 21.998], [8.713, 3.433, 23.804], [3.46, 9.011, 21.996], [1.728, 5.084, 20.161], [7.215, 5.39, 18.086], [3.464, 6.289, 21.796], [3.485, 1.865, 14.956], [8.875, 7.062, 12.805], [6.955, 9.01, 21.997], [8.705, 10.124, 22.282], [6.958, 6.291, 21.796], [8.706, 0.989, 23.754], [1.589, 2.229, 19.31], [8.465, 9.001, 18.32], [5.208, 10.127, 22.285], [6.965, 3.761, 21.988], [1.71, 3.43, 23.798], [-0.107, 1.149, 19.484], [4.069, 2.44, 18.316], [3.691, 6.267, 16.203], [7.97, 8.196, 16.571], [-0.039, 6.292, 21.795], [5.213, 4.877, 22.273], [5.209, 0.992, 23.761], [-0.043, 7.534, 23.385], [8.581, 10.267, 20.11], [3.459, 7.535, 23.384], [8.794, 5.036, 20.145], [8.705, 8.679, 23.809], [3.604, 7.751, 18.168], [8.681, 3.656, 18.381], [8.791, 2.294, 20.011], [7.629, 6.073, 16.067], [-0.041, 2.288, 23.378], [1.708, 6.235, 23.751], [3.463, 3.759, 21.986], [1.709, 0.989, 23.752], [-0.043, 1.04, 21.795], [5.022, 9.604, 16.28], [7.08, 1.145, 19.69], [6.955, 7.535, 23.386], [7.019, 10.473, 17.968], [1.677, 8.982, 18.554], [1.708, 10.122, 22.28], [7.103, 6.4, 19.742], [5.049, 9.342, 18.159], [6.444, 8.118, 19.043], [5.626, 6.383, 16.33], [1.691, 7.622, 20.008], [1.627, 10.307, 20.164], [3.466, 1.04, 21.797], [1.708, 8.678, 23.807], [3.329, 6.223, 19.634], [8.204, 4.042, 16.404], [6.956, 1.041, 21.798], [-0.039, 3.76, 21.984], [5.206, 8.682, 23.814], [1.712, 4.874, 22.273], [8.709, 6.237, 23.753], [5.211, 3.435, 23.799], [7.133, 5.768, 12.282], [7.736, 9.366, 12.168], [8.931, 7.48, 19.52], [8.383, 3.139, 14.302], [-0.16, 9.862, 18.267], [5.228, 5.417, 20.077], [7.021, 10.307, 15.379], [5.585, 9.877, 13.622], [1.876, 2.844, 16.784], [1.667, 5.404, 16.047], [3.207, 10.294, 18.217], [0.767, 7.15, 13.846], [-0.157, 4.999, 18.002], [0.694, 7.267, 17.746], [2.951, 7.618, 15.023], [5.922, 7.424, 12.57], [7.432, 3.404, 10.091], [8.74, 5.183, 10.784], [3.218, 9.974, 14.499], [5.344, 4.028, 17.675]]}, "run_times": ["melt and quench of 2 cells with the learned potential PET-MAD, 64 runs (164 atoms): 2,238 to 6,788 s each on 4 vCPUs (AMD EPYC, Intel Xeon).", "r²SCAN relaxation, 128 runs (164 atoms): 142 to 1,430 s each on 16 vCPUs (AMD EPYC, Intel Xeon).", "HSE06 single point, 4 runs (164 atoms): 454 to 847 s each on 16 vCPUs (AMD EPYC, Intel Xeon)."]}